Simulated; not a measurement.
{"formula": "PbMgCd2F8", "space_group": "P2/m", "property": "electric field gradients and quadrupole couplings", "method": {"name": "r²SCAN", "program": "dft", "known_error": "In our tests on 74 crystals, 83 quadrupole couplings of various elements lay typically 10% from the measured ones, and within 25% four times in five, though small ones can be far off."}, "notes": ["The gradients are for atoms at rest. Vzz is the tensor's principal value of largest size. A coupling is the size of eQVzz/h, for the isotope's tabulated quadrupole moment Q (Stone, IAEA, INDC(NDS)-0833, 2021). A site's number counts its element's sites in the structure's order.", "Spin–orbit coupling is left out, which can move the gradients at and beside Pb. In our tests it moved some heavy elements' by next to nothing, and Bi's in Bi₂Se₃ by over half.", "We haven't compared a gradient at Pb with measurement, so the known error doesn't cover it.", "The remaining notes are on the crystal's structure and ground state.", "Without spin–orbit coupling, the gap in r²SCAN of a halide of Tl or Pb is typically about 10% too narrow.", "With spin–orbit coupling a gap in r²SCAN is usually too narrow, so it needn't be nearer the real one than the gap without."], "caution": "Some of these results are doubtful; see the notes after them.", "values": {"sites": {"Pb": {"Vzz_1e21_V_per_m2": 19.1, "asymmetry": 0.06}, "Mg": {"Vzz_1e21_V_per_m2": 0.51, "asymmetry": 0.7, "Vzz_axis": "at 74° to its shortest bond (to F)", "isotope": "25Mg", "quadrupole_coupling_size_MHz": 2.47, "highest_NQR_line_MHz": 0.687}, "Cd": {"Vzz_1e21_V_per_m2": 5.75, "asymmetry": 0.32}, "F1": {"Vzz_1e21_V_per_m2": -4.36, "asymmetry": 0.84}, "F2": {"Vzz_1e21_V_per_m2": -7.16, "asymmetry": 0.38}, "F3": {"Vzz_1e21_V_per_m2": -5.21, "asymmetry": 0.89}}}, "structure": {"cell": {"a": 5.025, "b": 7.029, "c": 5.072, "beta": 90.89}, "sites": [["Pb", "1a", 0, 0, 0], ["Mg", "1b", 0, 0.5, 0], ["Cd", "2l", 0.5, 0.2674, 0.5], ["F", "2m", 0.3712, 0, 0.7141], ["F", "2n", 0.3021, 0.5, 0.7344], ["F", "4o", 0.1695, 0.2911, 0.2104]], "relaxed_in": "r²SCAN", "starting_structure": "a calculated one from the Alexandria database"}, "ground_state": {"method": "r²SCAN", "program": "dft", "energy_above_hull_meV_per_atom": 69, "magnetic_order": "none"}, "notes_on_the_results": {"notes": ["Where the asymmetry is near 1, Vzz's sign and axis say little."]}, "run_times": {"this_property": ["r²SCAN single point with electric field gradients (12 atoms, 216 k-points): 26 s on 4 vCPUs (Intel Xeon)."]}}